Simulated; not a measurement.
{"formula": "Ba2Zn3In4Ga", "space_group": "P-4m2", "property": "Bader charges", "method": {"name": "r²SCAN, with Bader's analysis of the density", "program": "our DFT code", "known_error": "In our tests on over 100 crystals, our DFT code's and VASP's mean charges of an element differed by 0.01 e in the median, and by about 0.3 e at most, in perchlorates, where our DFT code's match a calculation with all the electrons."}, "notes": ["Sites are numbered by element in the order of the structure's list, and are given only where an element's atoms differ by 0.05 e or more.", "A Bader charge is not an oxidation state: in a salt it's usually smaller, and in an alloy it also counts how the atoms share the space.", "Our own script averages the atoms' charges, and gives any maximum of the density on a bond between two like atoms of a non-metal or metalloid to those atoms.", "Electrons between the atoms, as in an electride, count as an atom's unless the density has a maximum there."], "structure": {"cell": {"a": 4.711, "c": 11.551}, "sites": [["Ba", "2g", 0, 0.5, 0.2435], ["Zn", "1a", 0, 0, 0], ["Zn", "2g", 0, 0.5, 0.6355], ["In", "1c", 0.5, 0.5, 0.5], ["In", "1d", 0, 0, 0.5], ["In", "2g", 0, 0.5, 0.8716], ["Ga", "1b", 0.5, 0.5, 0]], "relaxed_in": "r²SCAN", "starting_structure": "a calculated one from the Alexandria database"}, "values": {"mean_charges_e": {"Ba": 1.23, "Zn": -0.32, "In": -0.29, "Ga": -0.35}, "charges_of_unlike_sites_e": {"Zn1": -0.23, "Zn2": -0.37, "In1": -0.22, "In2": -0.22, "In3": -0.35}, "mean_basin_volumes_Å3": {"Ba": 28.0, "Zn": 21.7, "In": 27.9, "Ga": 23.5}}, "ground_state": {"method": "r²SCAN", "program": "our DFT code", "energy_above_hull_meV_per_atom": 38, "magnetic_order": "none"}, "run_times": {"this_property": ["Our DFT code, r²SCAN single point with Bader charges (10 atoms, 384 k-points): 43 s on 4 vCPUs (AMD EPYC)."]}}